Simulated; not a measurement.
{"formula": "NbRhPdAu", "space_group": "I-4m2", "property": "orbital make-up of the electronic states", "method": {"name": "r²SCAN, with Löwdin's projections of the states", "program": "our DFT code", "known_error": "In our tests on 61 crystals, our DFT code and VASP agreed within 0.05 eV on a centre and 1 point on a share nine times in ten, but another choice of orbitals often changes a share by 10 to 60% of itself, and typically moves a centre by 0.1 eV, or by 0.3 for an early metal's d and 0.7 for a metal's p."}, "notes": ["Our DFT code projects the states on free atoms' orbitals, made orthogonal by Löwdin's method, and our own script averages over energy, so counts and shares are approximate.", "A shell's centre is the mean energy of the middle 80% of its filled states, over all its element's atoms, and its marks are the means around their 10% and 90% points. Its count includes its share of the bonds, so a formally empty shell has one too.", "Energies are from the Fermi level, and states are counted down to −12 eV, or −17 for Nb 4d. A shell may have gaps between its marks, so its centre is a mean and needn't be a level. Weight in a distant band can pull a mark far out, and the centre too.", "Densities of states are of both spins, and are converged to about 5%, except beside narrow peaks and in dips. Those at the Fermi level are averaged over about 0.1 eV, so beside a steep edge they take in its tail.", "The rest of the states lies in shells that aren't named, such as most elements' outer s, or in no orbital, as between the atoms. Most metals' empty p shells aren't projected on, so their neighbours' counts and shares take in part of that weight.", "These states are calculated without spin–orbit coupling, which would split Au 5d."], "values": {"filled_shells": {"Nb 4d": {"electrons_per_atom": 4.1, "centre_eV": -2.97, "lower_mark_eV": -6.2, "upper_mark_eV": -0.6}, "Rh 4d": {"electrons_per_atom": 8.3, "centre_eV": -2.49, "lower_mark_eV": -5.2, "upper_mark_eV": -1.0}, "Pd 4d": {"electrons_per_atom": 9.2, "centre_eV": -3.53, "lower_mark_eV": -5.8, "upper_mark_eV": -1.6}, "Au 5d": {"electrons_per_atom": 9.5, "centre_eV": -5.22, "lower_mark_eV": -6.3, "upper_mark_eV": -2.3}}, "states_at_the_fermi_level_per_eV_per_atom": 0.42, "mean_states_per_eV_per_atom_in_ranges_from_the_fermi_level": {"−1.5 to 0 eV": 0.88, "−0.3 to 0 eV": 0.46, "0 to 0.3 eV": 0.42, "0 to 1.5 eV": 0.73}, "shares_at_the_fermi_level_percent": {"Nb 4d": 42, "Rh 4d": 22, "Pd 4d": 11, "Au 5d": 6, "the rest": 18}, "states_at_the_fermi_level_per_eV_per_atom_of_its_element": {"Nb 4d": 0.7, "Rh 4d": 0.37, "Pd 4d": 0.18, "Au 5d": 0.1}}, "structure": {"cell": {"a": 4.02, "c": 7.732}, "sites": [["Nb", "2a", 0, 0, 0], ["Rh", "2c", 0, 0.5, 0.25], ["Pd", "2d", 0, 0.5, 0.75], ["Au", "2b", 0, 0, 0.5]], "relaxed_in": "r²SCAN", "starting_structure": "a calculated one from the Alexandria database"}, "ground_state": {"method": "r²SCAN", "program": "our DFT code", "energy_above_hull_meV_per_atom": 30, "magnetic_order": "none"}, "notes_on_the_results": {"notes": ["Within 1.5 eV of the Fermi level the density of states, per eV and atom and averaged over about 0.1 eV, is highest (1.74) at −1.45 eV. Within 1.5 eV of the Fermi level it is lowest (0.39) at +0.10 eV."]}, "run_times": {"this_property": ["Our DFT code, r²SCAN single point with density of states (4 atoms, 10×10×10 k-mesh, 18×18×18 k-mesh for the density of states): 45 s on 4 vCPUs (AMD EPYC)."]}}